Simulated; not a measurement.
{"series": "Guests as interstitials at the coincidence interface of RuAl(110) with Ta-terminated WC-type TaN(0001)", "what_changes": "the guest", "about": "These values are gathered from the members' own records, and the series may have further members that aren't given here. A pair of members is compared in the methods that have both. The methods disagree on it if two put it in opposite orders, each by more than any stated margin, and it's otherwise too close to tell if one is within that margin. Signs are counted likewise. A percentage is null where the mean size is within the margin. Agreement between methods doesn't show that they're right.", "quantities": [{"quantity": "segregation energy, in eV: the guest's lowest form at the interface less its lowest in the bulk, so negative where it's bound", "methods_and_checks": ["r²SCAN relaxations, from a learned potential's search, with the other methods as single points on those structures, scaled to their own lattices. They're at 0 K, with one guest in a small periodic cell. A guest is kept to its named sort of site, in the bulk too, though it may prefer another. In our tests on 6 cases at interfaces, twice the area moved the lowest segregation energy by 0.04 eV on average (8% of the mean size, and at most 0.11 eV), and the change in the work of separation by 0.07 eV on average (8% of the mean size, and at most 0.18 eV). Harder searches on other potentials found a form over 0.05 eV lower, in the bulk or at the interface, in none of 20 random cases, and on the faces in 4 of 20. None of those tests had a compound wire or SiO2. An added guest in a conducting compound has many forms. Too few measurements could be compared to pass or fail our segregation energies at interfaces. Against the only one, a loosely measured enthalpy at Al's interface with Al₂O₃, r²SCAN bound the guest too weakly, by 57% of the measured size."], "members": [{"member": "H as an interstitial", "r²SCAN": -0.42, "PBEsol": -0.46, "RPBE": -0.41}, {"member": "B as an interstitial", "r²SCAN": -0.79, "PBEsol": -0.84, "RPBE": -0.75}, {"member": "C as an interstitial", "r²SCAN": -1.26, "PBEsol": -1.29, "RPBE": -1.23}, {"member": "N as an interstitial", "r²SCAN": -1.54, "PBEsol": -1.63, "RPBE": -1.52}, {"member": "O as an interstitial", "r²SCAN": -1.7, "PBEsol": -1.88, "RPBE": -1.73}, {"member": "F as an interstitial", "r²SCAN": -2.09, "PBEsol": -2.06, "RPBE": -1.96}], "agreement": {"margin": 0.05, "all methods": {"on_each_member's_sign": {"agree": 6, "disagree": 0}, "on_each_pair's_order": {"agree": 15, "disagree": 0}}, "PBEsol against r²SCAN": {"on_each_member's_sign": {"agree": 6, "disagree": 0}, "on_each_pair's_order": {"agree": 15, "disagree": 0}, "mean_difference": -0.06, "mean_absolute_difference_as_percent_of_the_mean_size": 5.4, "mean_absolute_difference_in_changes_between_members_as_percent_of_their_mean_size": 10.9}, "RPBE against r²SCAN": {"on_each_member's_sign": {"agree": 6, "disagree": 0}, "on_each_pair's_order": {"agree": 15, "disagree": 0}, "mean_difference": 0.0333, "mean_absolute_difference_as_percent_of_the_mean_size": 3.3, "mean_absolute_difference_in_changes_between_members_as_percent_of_their_mean_size": 7.9}}}, {"quantity": "change in the ideal work of separation, in eV for each guest, when the interface is parted into two free faces, with the guest on the face of the wire", "methods_and_checks": ["r²SCAN relaxations, from a learned potential's search, with the other methods as single points on those structures, scaled to their own lattices. They're at 0 K, with one guest in a small periodic cell. A guest is kept to its named sort of site, in the bulk too, though it may prefer another. In our tests on 6 cases at interfaces, twice the area moved the lowest segregation energy by 0.04 eV on average (8% of the mean size, and at most 0.11 eV), and the change in the work of separation by 0.07 eV on average (8% of the mean size, and at most 0.18 eV). Harder searches on other potentials found a form over 0.05 eV lower, in the bulk or at the interface, in none of 20 random cases, and on the faces in 4 of 20. None of those tests had a compound wire or SiO2. An added guest in a conducting compound has many forms. This sort missed its lab check, of the sign of a guest's effect on adhesion. With the guest in the lowest form that counted on either face, r²SCAN (in some cases r²SCAN+rVV10) had the right sign in 12 of 13 cases where it lowers a measured adhesion, and in 6 of 11 where it raises one (3 of 11 before we found values on oxides' faces unsound, and stopped counting them). With the guest kept on the wire's face those were 9 of 13 and 9 of 11. Most of the measurements are loose, and a bare face can be far more reactive than a real one."], "members": [{"member": "H as an interstitial", "note": "In r²SCAN, on the faces, the program questioned a state or an energy (lower_energy_magnetic_state). In r²SCAN, on the faces, the cell without the guest is magnetic, which may be an artefact. The clean RuAl parts more easily within itself, so this isn't where the joint would break, and its own atoms may also gain by staying on the other face.", "r²SCAN": -0.7, "PBEsol": -0.64, "RPBE": -0.65}, {"member": "B as an interstitial", "note": "In r²SCAN, on the faces, the program questioned a state or an energy (lower_energy_magnetic_state). In r²SCAN, on the faces, the cell without the guest is magnetic, which may be an artefact. The clean RuAl parts more easily within itself, so this isn't where the joint would break, and its own atoms may also gain by staying on the other face.", "r²SCAN": -0.36, "PBEsol": -0.29, "RPBE": -0.27}, {"member": "C as an interstitial", "note": "A form on the faces that relaxed about 0.8 eV lower isn't counted, since in it the guest has sunk into the other material, or displaced one of its atoms. In r²SCAN, on the faces, the cell without the guest is magnetic, which may be an artefact. The clean RuAl parts more easily within itself, so this isn't where the joint would break, and its own atoms may also gain by staying on the other face.", "r²SCAN": 0.21, "PBEsol": 0.29, "RPBE": 0.17}, {"member": "N as an interstitial", "note": "In r²SCAN, on the faces, the program questioned a state or an energy (lower_energy_magnetic_state). In r²SCAN, on the faces, the cell without the guest is magnetic, which may be an artefact. The clean RuAl parts more easily within itself, so this isn't where the joint would break, and its own atoms may also gain by staying on the other face.", "r²SCAN": 0.15, "PBEsol": 0.14, "RPBE": -0.08}, {"member": "O as an interstitial", "note": "In r²SCAN, on the faces, the program questioned a state or an energy (lower_state_not_reached). In r²SCAN, on the faces, the cell without the guest is magnetic, which may be an artefact. The clean RuAl parts more easily within itself, so this isn't where the joint would break, and its own atoms may also gain by staying on the other face.", "r²SCAN": -0.6, "PBEsol": -0.57, "RPBE": -0.78}, {"member": "F as an interstitial", "note": "In r²SCAN, on the faces, the program questioned a state or an energy (lower_state_not_reached). In r²SCAN, on the faces, the cell without the guest is magnetic, which may be an artefact. The clean RuAl parts more easily within itself, so this isn't where the joint would break, and its own atoms may also gain by staying on the other face.", "r²SCAN": -2.42, "PBEsol": -2.47, "RPBE": -2.52}], "agreement": {"margin": 0.05, "all methods": {"on_each_member's_sign": {"agree": 5, "disagree": 1}, "on_each_pair's_order": {"agree": 14, "disagree": 1}}, "PBEsol against r²SCAN": {"on_each_member's_sign": {"agree": 6, "disagree": 0}, "on_each_pair's_order": {"agree": 15, "disagree": 0}, "mean_difference": 0.03, "mean_absolute_difference_as_percent_of_the_mean_size": 6.8, "mean_absolute_difference_in_changes_between_members_as_percent_of_their_mean_size": 5.8}, "RPBE against r²SCAN": {"on_each_member's_sign": {"agree": 5, "disagree": 1}, "on_each_pair's_order": {"agree": 14, "disagree": 1}, "mean_difference": -0.0683, "mean_absolute_difference_as_percent_of_the_mean_size": 15.5, "mean_absolute_difference_in_changes_between_members_as_percent_of_their_mean_size": 14.7}}}, {"quantity": "change in the ideal work of separation, in eV for each guest, when the interface is parted into two free faces, with the guest on the face of the other material", "methods_and_checks": ["r²SCAN relaxations, from a learned potential's search, with the other methods as single points on those structures, scaled to their own lattices. They're at 0 K, with one guest in a small periodic cell. A guest is kept to its named sort of site, in the bulk too, though it may prefer another. In our tests on 6 cases at interfaces, twice the area moved the lowest segregation energy by 0.04 eV on average (8% of the mean size, and at most 0.11 eV), and the change in the work of separation by 0.07 eV on average (8% of the mean size, and at most 0.18 eV). Harder searches on other potentials found a form over 0.05 eV lower, in the bulk or at the interface, in none of 20 random cases, and on the faces in 4 of 20. None of those tests had a compound wire or SiO2. An added guest in a conducting compound has many forms. This sort missed its lab check, of the sign of a guest's effect on adhesion. With the guest in the lowest form that counted on either face, r²SCAN (in some cases r²SCAN+rVV10) had the right sign in 12 of 13 cases where it lowers a measured adhesion, and in 6 of 11 where it raises one (3 of 11 before we found values on oxides' faces unsound, and stopped counting them). With the guest kept on the wire's face those were 9 of 13 and 9 of 11. Most of the measurements are loose, and a bare face can be far more reactive than a real one."], "members": [{"member": "H as an interstitial", "note": "In r²SCAN, on the faces, the program questioned a state or an energy (lower_energy_magnetic_state). In r²SCAN, on the faces, the cell without the guest is magnetic, which may be an artefact. The clean RuAl parts more easily within itself, so this isn't where the joint would break, and its own atoms may also gain by staying on the other face.", "r²SCAN": -1.4, "PBEsol": -1.24, "RPBE": -1.3}, {"member": "B as an interstitial", "note": "In r²SCAN, on the faces, the program questioned a state or an energy (lower_energy_magnetic_state). In r²SCAN, on the faces, the cell without the guest is magnetic, which may be an artefact. The clean RuAl parts more easily within itself, so this isn't where the joint would break, and its own atoms may also gain by staying on the other face.", "r²SCAN": -0.25, "PBEsol": 0.13, "RPBE": -0.16}, {"member": "C as an interstitial", "note": "A form on the faces that relaxed about 0.8 eV lower isn't counted, since in it the guest has sunk into the other material, or displaced one of its atoms. In r²SCAN, on the faces, the cell without the guest is magnetic, which may be an artefact. The clean RuAl parts more easily within itself, so this isn't where the joint would break, and its own atoms may also gain by staying on the other face.", "r²SCAN": -0.49, "PBEsol": -0.02, "RPBE": -0.41}, {"member": "N as an interstitial", "note": "In r²SCAN, on the faces, the program questioned a state or an energy (lower_energy_magnetic_state). In r²SCAN, on the faces, the cell without the guest is magnetic, which may be an artefact. The clean RuAl parts more easily within itself, so this isn't where the joint would break, and its own atoms may also gain by staying on the other face.", "r²SCAN": -1.81, "PBEsol": -1.56, "RPBE": -1.88}, {"member": "O as an interstitial", "note": "In r²SCAN, on the faces, the program questioned a state or an energy (lower_state_not_reached). In r²SCAN, on the faces, the cell without the guest is magnetic, which may be an artefact. The clean RuAl parts more easily within itself, so this isn't where the joint would break, and its own atoms may also gain by staying on the other face.", "r²SCAN": -3.04, "PBEsol": -2.89, "RPBE": -3.07}, {"member": "F as an interstitial", "note": "In r²SCAN, on the faces, the program questioned a state or an energy (lower_state_not_reached). In r²SCAN, on the faces, the cell without the guest is magnetic, which may be an artefact. The clean RuAl parts more easily within itself, so this isn't where the joint would break, and its own atoms may also gain by staying on the other face.", "r²SCAN": -3.94, "PBEsol": -3.94, "RPBE": -3.85}], "agreement": {"margin": 0.05, "all methods": {"on_each_member's_sign": {"agree": 4, "disagree": 1, "too_close_to_tell": 1}, "on_each_pair's_order": {"agree": 15, "disagree": 0}}, "PBEsol against r²SCAN": {"on_each_member's_sign": {"agree": 4, "disagree": 1, "too_close_to_tell": 1}, "on_each_pair's_order": {"agree": 15, "disagree": 0}, "mean_difference": 0.235, "mean_absolute_difference_as_percent_of_the_mean_size": 12.9, "mean_absolute_difference_in_changes_between_members_as_percent_of_their_mean_size": 11.8}, "RPBE against r²SCAN": {"on_each_member's_sign": {"agree": 6, "disagree": 0}, "on_each_pair's_order": {"agree": 15, "disagree": 0}, "mean_difference": 0.0433, "mean_absolute_difference_as_percent_of_the_mean_size": 4.2, "mean_absolute_difference_in_changes_between_members_as_percent_of_their_mean_size": 4.6}}}]}